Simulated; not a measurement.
{"material": "AlN with Zn on 16.7% of the cation sites and Zr on 16.7% of the cation sites, as a (0001) film at 0% biaxial strain", "series": ["AlN with 8 X on cation sites and 8 Zr on cation sites, in a cell of 48 formula units, as a film at 0% strain: the element X changes", "AlN with 8 Zn on cation sites and 8 X on cation sites, in a cell of 48 formula units, as a film at 0% strain: the element X changes", "AlN with n Zn on cation sites and n Zr on cation sites, in a cell of 48 formula units, as a film at 0% strain: the number n changes", "AlN with 8 Zn on cation sites and 8 Zr on cation sites, in a cell of 48 formula units, as a film: the strain changes"], "method": "Plane-wave PAW DFT in our DFT code, with static nuclei, in a neutral periodic cell of 48 formula units, Al32Zn8Zr8N48. Structures were searched with the learned potential PET-MAD, which also proposed the steps, and relaxed on r²SCAN+rVV10's forces at the k-point (¼, ¼, ¼). Values in r²SCAN, PBEsol and LDA are each relaxed again in that functional, on its own lattice, and HSE06's are single points on the r²SCAN+rVV10 structures. Energies, gaps and charges are taken on four k-points that include Γ, after a search for lower electronic states, which also tries spin in the main method, and in the others if the gap is narrow. A gap is between the last filled and the first empty level there, a defect's included. The smooth cutoff is centred at 570 eV, or 510 eV in HSE06. The film is a bulk cell with no surfaces, whose plane is held at this strain from the same composition's stress-free wurtzite phase (positive is tensile). Its height is free. The cations are in one fixed quasi-random arrangement. Coordinations are Hoppe's effective ones, with their weighted bond lengths. The dopants' and vacancies' sites aren't searched again in the reversed state, so it can differ in energy. Uniform reversal is a climbing elastic band on which the columns of atoms along c are held in step. The atoms are otherwise free. A barrier is its top over the starting state. That top wasn't tested for a second unstable direction, so a lower way may lie beside it. The polarisation is half the charge that a reversal moves along c, by Berry phases. Those phases, and the images' and the reversed state's energies, are at (¼, ¼, ¼). The steepest slope is the field along c at which the band's own path would run downhill throughout. Nothing is relaxed in a field, so it only estimates the intrinsic coercive field. Real films switch by nuclei and moving walls, at lower fields. The free path holds no atoms, and its barrier depends on the cell's size. It was searched with PET-MAD, on which its way between the saddles rests. The other methods have only the saddle that is highest in the main one.", "known_errors": ["The checks against measurements give mean differences, for r²SCAN+rVV10 unless another method is named. Our marks were set beforehand. A value's is in brackets, and changes between compositions or stresses have to be within 50% of their size, with 80% going the right way.", "The polarisation, against the remanent one of AlScN, AlBN, AlYN, AlGdN, GaScN and ZnMgO films: 7% off on 15 values (mark 10%); the changes are 37% off; 6 of 6 go the right way. This met our marks.", "The steepest slope of a uniform reversal's energy against its polarisation, in stress-free cells, against alloy films' coercive fields: 4.0 times as large on 9 values (mark 50%). This missed our marks. In clamped AlScN it's 6 times. Films switch by nuclei and moving walls.", "That slope's relative changes, against those of coercive fields: the changes are 39% off; 12 of 14 go the right way. This met our marks.", "Barriers have no measured values. Other dopants weren't checked, nor the effects of vacancies.", "VASP's r²SCAN+rVV10 differs by 1% on 6 barriers (of 228 meV per formula unit on average).", "In undoped crystals, on 24 barriers (of 409 meV per formula unit on average), the differences from the RPA are 3% for r²SCAN+rVV10, 4% for r²SCAN, 8% for PBEsol, 4% for LDA and 2% for HSE06.", "The free path is searched twice, the second time harder, and the lower sound one is kept. ", "Our DFT code warns that the Berry phases' mesh is coarse, but 2×2×4 k-points changed 7 polarisations by 0.2% at most.", "Another quasi-random arrangement of the dopants changed 12 uniform barriers by 4% on average, and 19 meV per formula unit at most."], "starting_state": {"r²SCAN+rVV10": {"a_A": 3.221, "c_A": 5.06, "c_over_a": 1.571, "mean_u": 0.3875, "least_and_most_buckling_of_a_column_A": [0.34, 0.67], "volume_per_cation_site_A3": 22.73, "by_element": {"Al": {"coordination": 3.9, "bond_A": 1.899, "bader_charge_e": 2.5}, "Zn": {"coordination": 3.9, "bond_A": 2.037, "bader_charge_e": 1.09}, "Zr": {"coordination": 4.0, "bond_A": 2.064, "bader_charge_e": 2.29}, "N": {"coordination": 3.8, "bond_A": 1.938, "bader_charge_e": -2.23}}, "mean_stress_in_the_plane_GPa": 0.0}, "gap_eV": {"r²SCAN+rVV10": 2.16, "HSE06": 2.98}}, "uniform_reversal": {"by the layered hexagonal structure": {"motion": "Each buckled layer flattens, and buckles the other way.", "barrier_meV_per_formula_unit": {"r²SCAN+rVV10": 313.2, "r²SCAN": 317.7, "PBEsol": 277.3, "LDA": 283.7, "HSE06": 311.1}, "polarisation_uC_per_cm2": {"r²SCAN+rVV10": 119.0, "r²SCAN": 119.0, "PBEsol": 117.8, "LDA": 119.2}, "steepest_slope_as_a_field_there_and_back_MV_per_cm": {"r²SCAN+rVV10": [27.5, 27.3], "r²SCAN": [27.7, 27.5], "PBEsol": [24.6, 24.4], "LDA": [25.6, 25.4]}, "reversed_state's_energy_meV_per_formula_unit": {"r²SCAN+rVV10": -8.1, "r²SCAN": -7.8, "PBEsol": -7.9, "LDA": -8.4}, "r²SCAN+rVV10": {"anions'_mean_travel_against_the_cations_A": 1.138, "effective_charge_of_an_anion_over_that_travel_e": -2.97, "images": {"charge_switched_uC_per_cm2": [0.0, 6.9, 18.5, 37.2, 62.2, 89.7, 117.4, 146.5, 174.7, 199.9, 218.8, 230.7, 237.9], "energy_meV_per_formula_unit": [0.0, 12.4, 51.8, 122.6, 214.4, 287.1, 313.2, 284.6, 208.1, 116.0, 45.2, 5.0, -8.1], "largest_force_left_eV_per_A": 0.07}}, "top": {"r²SCAN+rVV10": {"a_A": 3.221, "c_A": 4.643, "c_over_a": 1.442, "mean_u": 0.4989, "least_and_most_buckling_of_a_column_A": [-0.02, 0.03], "volume_per_cation_site_A3": 20.85, "by_element": {"Al": {"coordination": 3.4, "bond_A": 1.84, "bader_charge_e": 2.52}, "Zn": {"coordination": 3.3, "bond_A": 1.94, "bader_charge_e": 1.11}, "Zr": {"coordination": 4.1, "bond_A": 2.041, "bader_charge_e": 2.29}, "N": {"coordination": 3.4, "bond_A": 1.879, "bader_charge_e": -2.24}}, "mean_stress_in_the_plane_GPa": -23.6}, "gap_eV": {"r²SCAN+rVV10": 1.07}}}}, "lowest_free_path_found": {"search": "PET-MAD relaxed 10 paths, towards 1 reversed state. The one that was kept, by its r²SCAN+rVV10 top, began as the route by the layered hexagonal structure, taken by single columns. It has 18 high summits in PET-MAD, of which r²SCAN+rVV10 refined 1.", "barrier_meV_per_formula_unit": {"r²SCAN+rVV10": 73.3, "r²SCAN": 71.1, "PBEsol": 68.9, "LDA": 70.5, "HSE06": 71.1}, "r²SCAN+rVV10": {"barrier_eV_per_cell": 3.52, "barrier_over_the_lowest_uniform_one": 0.23, "columns_at_the_top": {"under a fifth of the way": 11, "on their way": 1, "over four fifths of the way": 12}}, "top": {"r²SCAN+rVV10": {"a_A": 3.221, "c_A": 5.081, "c_over_a": 1.578, "mean_u": 0.4984, "least_and_most_buckling_of_a_column_A": [-0.65, 0.65], "volume_per_cation_site_A3": 22.82, "by_element": {"Al": {"coordination": 3.9, "bond_A": 1.89, "bader_charge_e": 2.5}, "Zn": {"coordination": 3.9, "bond_A": 2.025, "bader_charge_e": 1.08}, "Zr": {"coordination": 4.0, "bond_A": 2.066, "bader_charge_e": 2.31}, "N": {"coordination": 3.8, "bond_A": 1.929, "bader_charge_e": -2.23}}}, "gap_eV": {"r²SCAN+rVV10": 2.02, "HSE06": 2.85}}}, "changes": {"from": "AlN with Zn on 16.7% of the cation sites and Zr on 16.7% of the cation sites, stress-free", "the barrier to uniform reversal by the layered hexagonal structure, in meV per formula unit": {"r²SCAN+rVV10": 144.3, "r²SCAN": 139.4, "PBEsol": 142.5, "LDA": 149.4, "HSE06": 147.8, "methods_agree_on_the_sign": "yes"}, "the barrier on the lowest free path found, in meV per formula unit": {"methods_agree_on_the_sign": "too close to tell"}, "the polarisation that reverses by the layered hexagonal structure, in μC/cm²": {"r²SCAN+rVV10": 0.0, "r²SCAN": 0.0, "PBEsol": -0.1, "LDA": -0.1, "methods_agree_on_the_sign": "too close to tell"}}, "r²SCAN+rVV10_structure_at_the_top_by_the_layered_hexagonal_structure": {"cell_A": [[9.662, 0.0, 0.0], [0.0, 11.156, 0.0], [0.0, 0.0, 9.287]], "fractional_positions": {"Al": "0.9924 0.0143 0.9733; 0.1628 0.2457 0.9718; 0.9970 0.1642 0.2290; 0.9867 0.0058 0.4719; 0.1598 0.2456 0.4741; 0.9982 0.1670 0.7159; 0.1629 0.4104 0.7185; 0.0020 0.6782 0.2274; 0.1664 0.9339 0.2245; 0.9956 0.5003 0.4765; 0.9942 0.6689 0.7170; 0.1619 0.9338 0.7197; 0.3297 0.1679 0.2323; 0.5014 0.4018 0.2220; 0.5044 0.2429 0.4820; 0.3399 0.4950 0.9614; 0.5051 0.7465 0.9381; 0.4967 0.9264 0.2291; 0.5122 0.7522 0.5014; 0.5007 0.9193 0.7167; 0.8300 0.2440 0.9514; 0.6631 0.1558 0.2321; 0.6694 0.9934 0.4754; 0.8284 0.2452 0.4925; 0.6680 0.1563 0.7126; 0.8362 0.4135 0.7158; 0.6640 0.4984 0.9434; 0.8332 0.9250 0.2048; 0.6705 0.5008 0.4996; 0.8312 0.7572 0.4824; 0.6765 0.6689 0.7251; 0.8320 0.9201 0.7418", "Zn": "0.1634 0.4099 0.2267; 0.3385 0.0018 0.9687; 0.3408 0.0111 0.4782; 0.3261 0.1611 0.7163; 0.5039 0.4112 0.7234; 0.3334 0.6664 0.7190; 0.6570 0.9914 0.9727; 0.8279 0.7575 0.9632", "Zr": "0.0036 0.4969 0.9719; 0.1731 0.7660 0.9586; 0.1688 0.7630 0.4817; 0.4976 0.2432 0.9560; 0.3406 0.6637 0.2164; 0.3389 0.4861 0.4845; 0.8299 0.4067 0.2329; 0.6750 0.6714 0.2131", "N": "0.9974 0.0045 0.2193; 0.1564 0.2428 0.2272; 0.9922 0.1681 0.4781; 0.1475 0.4110 0.4909; 0.9938 0.0049 0.7245; 0.1564 0.2498 0.7176; 0.9952 0.1763 0.9660; 0.1820 0.4093 0.9522; 0.0012 0.5157 0.2197; 0.1615 0.7647 0.2210; 0.9918 0.6624 0.4776; 0.1542 0.9356 0.4703; 0.9969 0.5023 0.7278; 0.1568 0.7609 0.7187; 0.9990 0.6731 0.9665; 0.1537 0.9370 0.9724; 0.3334 0.0025 0.2294; 0.5052 0.2409 0.2194; 0.3327 0.1876 0.4504; 0.5235 0.4058 0.4594; 0.3328 0.9904 0.7162; 0.5065 0.2404 0.7198; 0.3189 0.1682 0.9978; 0.5041 0.4248 0.9832; 0.3402 0.4846 0.2258; 0.5060 0.7652 0.2205; 0.3511 0.6691 0.4580; 0.5068 0.9103 0.4801; 0.3279 0.4945 0.7146; 0.5114 0.7482 0.7183; 0.3476 0.6578 0.9807; 0.4946 0.9018 0.9641; 0.6661 0.9954 0.2417; 0.8280 0.2315 0.2259; 0.6680 0.1616 0.4778; 0.8337 0.4142 0.4759; 0.6690 0.9952 0.7053; 0.8301 0.2501 0.7162; 0.6781 0.1592 0.9657; 0.8197 0.4074 0.9703; 0.6551 0.4929 0.2219; 0.8486 0.7638 0.2396; 0.6712 0.6634 0.4720; 0.8353 0.9171 0.4721; 0.6786 0.5039 0.7196; 0.8350 0.7544 0.7068; 0.6644 0.6598 0.9663; 0.8392 0.9240 0.9728"}}, "run_times": ["one route's r²SCAN+rVV10 relaxations and elastic bands in our DFT code, with starts and steps from PET-MAD (96 atoms): 626 s on 8 vCPUs (AMD EPYC 9755).", "a search for paths with PET-MAD, and its r²SCAN+rVV10 saddles in our DFT code, 2 runs (96 atoms): 3,033 to 7,800 s each on 16 vCPUs (AMD EPYC 9755).", "r²SCAN+rVV10 single points in our DFT code, with a search for lower electronic states and Bader charges (96 atoms): 623 s on 8 vCPUs (AMD EPYC 9755).", "the phases, bands and saddle relaxed again in r²SCAN, in our DFT code, with steps from PET-MAD (96 atoms): 677 s on 8 vCPUs (AMD EPYC 9755).", "r²SCAN single points in our DFT code, with a search for lower electronic states (96 atoms): 203 s on 8 vCPUs (AMD EPYC 9755).", "the phases, bands and saddle relaxed again in PBEsol, in our DFT code, with steps from PET-MAD (96 atoms): 390 s on 8 vCPUs (AMD EPYC 9755).", "PBEsol single points in our DFT code, with a search for lower electronic states (96 atoms): 51 s on 8 vCPUs (AMD EPYC 9755).", "the phases, bands and saddle relaxed again in LDA, in our DFT code, with steps from PET-MAD (96 atoms): 559 s on 8 vCPUs (AMD EPYC 9755).", "LDA single points in our DFT code, with a search for lower electronic states (96 atoms): 200 s on 8 vCPUs (AMD EPYC 9755).", "HSE06 single points in our DFT code, with a search for lower electronic states (96 atoms): 55 s on one H100.", "r²SCAN+rVV10 single points in our DFT code, with a search for lower electronic states and Berry phases (96 atoms): 413 s on 8 vCPUs (AMD EPYC 9755).", "r²SCAN single points in our DFT code, with a search for lower electronic states and Berry phases (96 atoms): 532 s on 8 vCPUs (AMD EPYC 9755).", "PBEsol single points in our DFT code, with a search for lower electronic states and Berry phases (96 atoms): 152 s on 8 vCPUs (AMD EPYC 9755).", "LDA single points in our DFT code, with a search for lower electronic states and Berry phases (96 atoms): 100 s on 8 vCPUs (AMD EPYC 9755)."]}